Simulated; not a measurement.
{"formula": "Zn(HSeO3)2·2H2O", "space_group": "P2_1/c", "property": "large polarons", "method": {"name": "r²SCAN+rVV10, by Fröhlich's model and Feynman's solution of it, from the band masses, the Born charges and the vibrations at Γ, with the response to a field in r²SCAN", "program": "dft", "known_error": "In our tests on six simple semiconductors and halides, the electrons' coupling lay within 20% of the value that follows from measurements in five (listed by Devreese, arXiv:cond-mat/0004497) and was half of it in CuCl (whose measured phonon we took from memory), and holes, edges of d or f bands and compounds of Pb, Bi or Po weren't tested."}, "notes": ["Spin–orbit coupling is left out. Where an edge is made of the levels of Se, other than s levels, it can change that carrier's mass severalfold, and the other values change with the mass.", "Masses are in electron masses, at the polar phonons' energy from each band edge, and α is the Fröhlich coupling. The model leaves out short-range forces, which can trap a carrier whatever its α.", "Here k is in the reciprocal vectors of the cell that is given.", "The remaining notes are on the crystal's structure and ground state.", "The gap in r²SCAN+rVV10 is typically 20 to 30% too narrow, by our tests."], "structure": {"cell": {"a": 7.065, "b": 6.8, "c": 8.376, "beta": 120.75}, "sites": [["Zn", "2a", 0, 0, 0], ["H", "4e", 0.1121, 0.2152, 0.3725], ["H", "4e", 0.2028, 0.1602, 0.5825], ["H", "4e", 0.495, 0.5279, 0.2634], ["Se", "4e", 0.3344, 0.7354, 0.3899], ["O", "4e", 0.0811, 0.679, 0.3454], ["O", "4e", 0.1963, 0.2332, 0.0016], ["O", "4e", 0.2891, 0.5682, 0.7534], ["O", "4e", 0.3455, 0.5441, 0.2455]], "relaxed_in": "r²SCAN+rVV10", "starting_structure": "a measured one from the Crystallography Open Database"}, "values": {"electron_frohlich_coupling": 4.46, "electron_polaron_binding_meV": 302, "electron_polaron_mass_m_e": 7.9, "hole_frohlich_coupling": null, "hole_polaron_binding_meV": null, "hole_polaron_mass_m_e": null, "mean_longitudinal_polar_phonon_meV": 64}, "ground_state": {"method": "r²SCAN+rVV10", "program": "dft", "energy_above_hull_meV_per_atom": 0, "magnetic_order": "none"}, "notes_on_the_results": {"notes": ["ε∞ is 2.95 and ε₀ is 6.23, and 1/ε∞ − 1/ε₀, as a mean over directions, is 0.178. The longitudinal polar modes that screen most lie between 19 and 140 meV. One mean stands for them only roughly.", "Electrons, at the zone-boundary point k = (0.5, 0, 0): the conductivity mass is 2.2, and α uses ⟨√m⟩² = 2.4. Summed over the polar modes, α is 4.46, and with a mean phonon of 63 meV the length √(ħ/2mω) is 5.0 Å. The polaron is bound by 302 meV, and its mass is 7.9. With the band's anisotropy, the coupling adds to the polaron's mass, to first order, as α = 5.11 would in a round band. By direction and band, the masses run from about 1.1 to 4.4 or more, so one mass stands for them only roughly. So heavy a carrier, with so short a length, may really be a small polaron, which this model doesn't describe.", "Holes, at a point near k = (0.33, 0, −0.53): the conductivity mass is 8.0, and α uses ⟨√m⟩² = 9.4. Summed over the polar modes, α is 8.86, and with a mean phonon of 63 meV the length √(ħ/2mω) is 2.5 Å. The polaron is bound by 710 meV, and its mass is 670. With the band's anisotropy, the coupling adds to the polaron's mass, to first order, as α = 11.31 would in a round band. By direction and band, the masses run from about 2.5 to 24 or more, so one mass stands for them only roughly. The polaron's binding and mass are unsure, since so strongly coupled a carrier may well trap itself and hop, which a large polaron's model doesn't describe. Many carriers would lie further from the edge than the band was followed, so the conductivity mass and the polaron's mass are rough. None of these numbers for the holes counts as a value, since in r²SCAN+rVV10 another valley at Γ, or a flat stretch of the band, lies within 0.05 eV of their edge, and the model leaves that out.", "Each band within 0.12 eV of an edge is calculated out to 0.4 Å⁻¹ from it, and interpolated smoothly between the calculated directions. The conductivity mass is from the carriers' mean squared speed in those bands, by Boltzmann's weights. Their kT is set to two fifths of the phonons' energy, so that a parabolic band's current would be carried at that energy.", "For the coupling and the range of masses, a band is taken as a parabola in each direction, which understates α and the polaron's mass where it flattens further out. Where it doesn't reach the phonons' energy, the parabola is fitted where it comes nearest to that, and is rough. In the coupling, a split-off band counts by its Boltzmann factor at 300 K, or is left out if it's over 0.04 eV away and flat in some direction. A polaron's mass is the conductivity mass times the factor that Feynman's whole solution gives for the ellipsoid that best fits its band.", "The remaining notes are on the crystal's structure and ground state.", "Its volume ends 5% smaller than in the measured structure from which it began. The calculation leaves out thermal and zero-point expansion."]}, "run_times": {"this_property": ["r²SCAN+rVV10 finite-difference Γ-point phonons with their ground state (34 atoms, 30 k-points): 3.5 min on 16 vCPUs (AMD EPYC).", "r²SCAN DFPT permittivity and Born charges with their ground state (34 atoms, 30 k-points, further k-points of its own for the field's response): 16 s on 16 vCPUs (AMD EPYC).", "r²SCAN+rVV10 single point with band energies, 6 runs (34 atoms, 30 k-points): from 5 s (bands at 5 k-points) to 32 s (bands at 197 k-points) on 16 vCPUs, summing to 73 s.", "Together these used 80 vCPU-minutes."]}}